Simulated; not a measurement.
{"formula": "Rb2BaCr2O8", "space_group": "R-3m", "property": "vacancy", "of": {"defect": "Ba vacancy", "charge": 0}, "method": {"name": "r²SCAN supercell, relaxed in a fixed cell", "program": "dft", "known_error": "In 25 pure metals the vacancy's energy was 0.3 eV from the measured one on average and up to 1.1 eV off, and five vacancies other than O's in compounds with a gap were 0.2 to 1.1 eV too low; no alloy or metallic compound was checked, and of magnetic compounds only two oxides, whose O vacancies were 0.3 and 0.9 eV too high."}, "notes": ["Only the neutral defect was calculated, though in a crystal with a gap a charged one may cost less.", "The remaining notes are on the crystal's structure and ground state.", "In a chromate or an alkali metal's vanadate, the gap in r²SCAN can be too wide, as four were by 15 to 23% in our tests."], "caution": "Some of these results are doubtful; see the notes after them.", "structure": {"cell": {"a": 5.788, "c": 22.318}, "sites": [["Rb", "6c", 0, 0, 0.2007], ["Ba", "3a", 0, 0, 0], ["Cr", "6c", 0, 0, 0.4027], ["O", "6c", 0, 0, 0.3295], ["O", "18h", 0.1548, 0.8452, 0.5731]], "relaxed_in": "r²SCAN", "starting_structure": "a calculated one from the Materials Cloud three-dimensional crystals database, as copied in the data set Massive Atomic Diversity"}, "values": {"formation_energy_with_its_atom_put_in_its_element_eV": null, "element_as": null, "change_of_net_moment_muB": null}, "ground_state": {"method": "r²SCAN", "program": "dft", "energy_above_hull_meV_per_atom": 0, "magnetic_order": "none"}, "notes_on_the_results": {"notes": ["Those differ slightly, which adds to the error of any difference between the runs, and can by itself fail a check.", "Its energy isn't settled. One Rb lies 7.3 Å away, about as far as the supercell reaches, yet its bond to one O, which is 4.8 Å from the defect, goes from 2.99 to 3.42 Å. So the distortion may be that of the defect and its copies together, and a lone one's may differ. In a supercell of 65 atoms that repeats every 10.0 Å, the calculation gave 11.11 eV for the vacancy, against bcc Ba (space group Im-3m). A lone vacancy's energy in this crystal may be very different, so nothing here counts as a value. A learned potential (PET-OMat) gave DFT its first guess. Four further starting structures for DFT had a new bond between two of the vacancy's anions. One of those gave the lowest form."]}, "run_times": {"this_property": ["The learned potential PET-OMat, relaxations of a supercell with a vacancy (64 atoms, 1 defect position): 3.2 min on 16 vCPUs (AMD EPYC).", "r²SCAN relaxation in a fixed cell, 9 runs (8 k-points): from 44 s (64 atoms, 6 steps) to 2.7 min (64 atoms, spin-polarised, 12 steps) on 16 vCPUs (Intel Xeon), summing to 13 min.", "r²SCAN single point, 16 runs: from 35 s to 98 s (both of those: 64 atoms, 8 k-points, spin-polarised) on 16 vCPUs (Intel Xeon), summing to 15 min.", "r²SCAN single point, 2 runs (13 atoms): 15 s (40 k-points) and 25 s (90 k-points) on 4 vCPUs (Intel Xeon).", "r²SCAN single point, 4 runs (64 atoms, 8 k-points, spin-polarised): 6.6 to 30 min each on 16 vCPUs (Intel Xeon), summing to 82 min.", "Together these used 30 vCPU-hours.", "Its runs, timed or not, include those on the perfect crystal, but not any shared ones behind its element's energy."]}}